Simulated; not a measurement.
{"formula": "SbXe2F9", "space_group": "Cc", "property": "Bader charges", "method": {"name": "r²SCAN+rVV10, with Bader's analysis of the density", "program": "our DFT code", "known_error": "In our tests on over 100 crystals, our DFT code's and VASP's mean charges of an element differed by 0.01 e in the median, and by about 0.3 e at most, in perchlorates, where our DFT code's match a calculation with all the electrons."}, "notes": ["Sites are numbered by element in the order of the structure's list, and are given only where an element's atoms differ by 0.05 e or more.", "A Bader charge is not an oxidation state: in a salt it's usually smaller, and in an alloy it also counts how the atoms share the space.", "Our own script averages the atoms' charges, and gives any maximum of the density on a bond between two like atoms of a non-metal or metalloid to those atoms.", "The values leave out spin–orbit coupling.", "The remaining notes are on the crystal's structure and ground state.", "In a crystal of molecules, the gap in r²SCAN+rVV10 was typically 35 to 45% narrower than by G₀W₀ in our tests.", "With spin–orbit coupling a gap in r²SCAN+rVV10 is usually too narrow, so it needn't be nearer the real one than the gap without."], "values": {"mean_charges_e": {"Sb": 3.4, "Xe": 1.32, "F": -0.67}, "charges_of_unlike_sites_e": {"F1": -0.73, "F2": -0.72, "F3": -0.54, "F4": -0.73, "F5": -0.6, "F6": -0.54, "F7": -0.72, "F8": -0.72, "F9": -0.73}, "mean_basin_volumes_Å3": {"Sb": 8.2, "Xe": 30.7, "F": 15.9}}, "structure": {"cell": {"a": 14.197, "b": 8.089, "c": 9.732, "beta": 130.21}, "sites": [["Sb", "4a", 0, 0.1249, 0], ["Xe", "4a", 0.1724, 0.4174, 0.5299], ["Xe", "4a", 0.3054, 0.0954, 0.9556], ["F", "4a", 0.0349, 0.1041, 0.5516], ["F", "4a", 0.0674, 0.1642, 0.2399], ["F", "4a", 0.0891, 0.461, 0.8068], ["F", "4a", 0.1602, 0.158, 0.0769], ["F", "4a", 0.2825, 0.2935, 0.7877], ["F", "4a", 0.3354, 0.0796, 0.6153], ["F", "4a", 0.3404, 0.3989, 0.4255], ["F", "4a", 0.4355, 0.4099, 0.2613], ["F", "4a", 0.4691, 0.1453, 0.4492]], "relaxed_in": "r²SCAN+rVV10", "starting_structure": "a calculated one from the Materials Project"}, "ground_state": {"method": "r²SCAN+rVV10", "program": "our DFT code", "energy_above_hull_meV_per_atom": 0, "magnetic_order": "none"}, "run_times": {"this_property": ["Our DFT code, r²SCAN+rVV10 single point with Bader charges (24 atoms, 96 k-points): 44 s on 16 vCPUs (AMD EPYC)."]}}